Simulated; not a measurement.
{"formula": "Sc3SeS3", "space_group": "I4_132", "property": "vacancy", "of": {"defect": "Se vacancy", "charge": 0}, "method": {"name": "r²SCAN supercell, relaxed in a fixed cell", "program": "dft", "known_error": "In 25 pure metals the vacancy's energy was 0.3 eV from the measured one on average and up to 1.1 eV off; no alloy or metallic compound was checked, and of magnetic compounds only two oxides, whose O vacancies were 0.3 and 0.9 eV too high."}, "notes": ["It is in a supercell of 56 atoms that repeats every 10.6 Å.", "In the compound the chemical potential of Se is at most its element's, and wherever it is lower, the vacancy costs less by as much."], "values": {"formation_energy_with_its_atom_put_in_its_element_eV": 4.26, "the_same_with_no_atom_moved_eV": 4.32, "element_as": "trigonal Se (space group P3_121)", "change_of_net_moment_muB": 0.0}, "structure": {"cell": {"a": 10.58}, "sites": [["Sc", "24g", 0.125, 0.1358, 0.3858], ["Se", "8a", 0.125, 0.125, 0.125], ["S", "24h", 0.125, 0.3694, 0.8806]], "relaxed_in": "r²SCAN", "starting_structure": "a calculated one from the Alexandria database"}, "ground_state": {"method": "r²SCAN", "program": "dft", "energy_above_hull_meV_per_atom": 48, "magnetic_order": "none"}, "notes_on_the_results": {"notes": ["Relaxing moves the nearest atoms: 6 Sc by 0.02 Å outwards.", "A learned potential (PET-OMat) gave DFT its first guess, and found no other low minimum by pushing the atoms around this vacancy.", "The remaining notes are on the crystal's structure and ground state.", "The ground state's Fermi level lies about 1.0 eV above a gap of about 1.3 eV, with 4 electrons between them for every 28 atoms."]}, "run_times": {"this_property": ["The learned potential PET-OMat, relaxations of a supercell with a vacancy (55 atoms, 1 defect position): 36 s on 16 vCPUs (AMD EPYC).", "r²SCAN relaxation in a fixed cell, 2 runs (3×3×3 k-mesh, 4 steps): 27 s (55 atoms) and 34 s (56 atoms) on 16 vCPUs (AMD EPYC).", "r²SCAN single point, 4 runs (55 atoms): from 20 s (3×3×3 k-mesh) to 55 s (128 k-points) on 16 vCPUs (AMD EPYC), summing to 2.8 min.", "r²SCAN single point, 2 runs (28 atoms): 30 s (54 k-points) and 60 s (256 k-points) on 4 vCPUs (Intel Xeon 6975P-C).", "Together these used 77 vCPU-minutes.", "Its runs, timed or not, include those on the perfect crystal, but not any shared ones behind its element's energy."]}}